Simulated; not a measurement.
{"formula": "Sr2InNbO6", "space_group": "P2_1/c", "property": "relaxed structure and ground state", "method": {"name": "BLYP", "program": "dft", "in_general": "The crystal is relaxed with density functional theory in a plane-wave PAW code, using BLYP, a GGA functional, with spin. DFT starts from a learned potential's guess (PET-MAD or PET-OMat) where that lies near the starting structure, and from the starting structure too where the guess goes far. A few collinear magnetic orders are tried wherever a moment survives, and the relaxation keeps the starting symmetry unless such an order lowers it. All this is at 0 K, for perfectly ordered crystals, without zero-point energy, spin–orbit coupling, a Hubbard U or long-range dispersion forces."}, "values": {"volume_Å3_per_atom": 14.19, "density_g_per_cm3": 5.61, "formation_energy_eV_per_atom": -2.712, "band_gap_eV": 3.28, "least_direct_gap_eV": 3.41, "magnetic_order": "none"}, "structure": {"cell": {"a": 5.825, "b": 5.895, "c": 10.116, "beta": 125.23}, "sites": [["Sr", "4e", 0.242, 0.0351, 0.7493], ["In", "2a", 0, 0, 0], ["Nb", "2d", 0.5, 0, 0.5], ["O", "4e", 0.1873, 0.2021, 0.4624], ["O", "4e", 0.2582, 0.7252, 0.4585], ["O", "4e", 0.3369, 0.0209, 0.262]], "relaxed_in": "BLYP", "starting_structure": "a measured one from the Crystallography Open Database", "before_relaxation": {"space_group": "P2_1/c", "cell": {"a": 5.735, "b": 5.742, "c": 9.933, "beta": 125.26}, "sites": [["Sr", "4e", 0.2468, 0.0214, 0.7514], ["In", "2a", 0, 0, 0], ["Nb", "2d", 0.5, 0, 0.5], ["O", "4e", 0.1906, 0.2121, 0.4663], ["O", "4e", 0.2542, 0.7243, 0.4663], ["O", "4e", 0.328, 0.0134, 0.2606]]}}, "measured": ["Measured at an unlisted temperature: a = 5.735 Å, b = 5.742 Å, c = 9.933 Å and β = 125.26° (Journal of Solid State Chemistry 179, 551, 2006; COD 1528928). The relaxed volume is 6.2% larger. In the measured cell, the relaxed fractional coordinates put every atom within 0.10 Å of its measured place."], "notes_on_the_results": {"notes": ["Relaxed Sr₂InNbO₆: space group P2_1/c, 20 atoms in the primitive cell, 14.19 Å³ per atom, 5.61 g/cm³", "Neighbours: Sr has 10 O (8 at 2.54 to 2.92 and 2 at 3.31 to 3.32 Å) [2 more O at 3.50 to 3.51 Å]. In has 6 O (4 at 2.21 and 2 at 2.22 Å) [InO₆ octahedron]. Nb has 6 O (4 at 2.02 and 2 at 2.03 Å) [NbO₆ octahedron]. O1 has 1 Nb at 2.02 Å, 1 In at 2.21 Å (Nb–O–In 156°) and 3 Sr (1 at 2.57, 1 at 2.82 and 1 at 2.90 Å). O2 has 1 Nb at 2.03 Å, 1 In at 2.22 Å (Nb–O–In 155°) and 3 Sr (1 at 2.57, 1 at 2.80 and 1 at 2.92 Å). O3 has 1 Nb at 2.02 Å, 1 In at 2.21 Å (Nb–O–In 155°) and 4 Sr (2 at 2.54 to 2.66 and 2 at 3.31 to 3.32 Å). The shortest Sr–In distance is 3.43 Å and Sr–Nb 3.44 Å.", "Formation energy: −2.712 eV per atom, from fcc Sr (space group Fm-3m), tetragonal In (space group I4/mmm), bcc Nb (space group Im-3m) and O₂ molecules.", "Magnetism: no moments survive from a start with parallel spins.", "Band gap (BLYP): 3.28 eV, indirect, from a point near k = (0.31, 0.28, −0.36) to Γ. The least direct gap is 3.41 eV, at Γ. Here k is in the reciprocal axes of the conventional cell."]}, "run_times": {"this_calculation": ["BLYP single point, 2 runs (20 atoms): 11 s (36 k-points, spin-polarised) and 16 s (150 k-points) on 4 vCPUs (AMD EPYC).", "BLYP relaxation (20 atoms, 36 k-points, 6 steps): 13 s on 4 vCPUs (AMD EPYC).", "BLYP single point with band energies (20 atoms, 36 k-points, bands at 97 k-points): 21 s on 16 vCPUs (Intel Xeon).", "BLYP single point with band energies (20 atoms, 36 k-points, bands at 40 k-points): 12 s on 4 vCPUs (AMD EPYC).", "Together these used 9.1 vCPU-minutes."]}}